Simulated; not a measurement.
{"formula": "PrCrGe3", "space_group": "P6_3/mmc", "property": "magnetic moments under pressure", "method": {"name": "r²SCAN, from cells of slightly less and more volume with the shape and atoms relaxed, at 0 K", "program": "our DFT code", "known_error": "In our tests of r²SCAN on three strongly magnetic metals, the net moment's fall with pressure was within 12% of the measured one in two of them, but three times too small in YFe₂, and in 29 crystals whose d ln m/d ln V was 1 or more, another meta-GGA found no magnetic order in half, and typically differed by a factor of two in the rest; none of those tests used our PAW files with 4f in the core."}, "notes": ["The remaining notes are on the crystal's structure and ground state.", "Pr is calculated as trivalent, with its 4f electrons held in the core, so their moment and levels are left out. Its PAW file is pslibrary's, regenerated with an added f projector that was set by agreement with VASP.", "r²SCAN puts the magnetic metals Cr, Fe and Co too low in energy beside many of their compounds, so one that has been made can seem unstable, most of all where that element is among its competing phases.", "r²SCAN can give a metal moments that are too large, or that the real one lacks, and can choose the wrong order."], "values": {"log_moment_slope_with_log_volume": 1.41, "hydrostatic_bulk_modulus_GPa": 79.8}, "structure": {"cell": {"a": 6.173, "c": 5.908}, "sites": [["Pr", "2c", "1/3", "2/3", 0.25], ["Cr", "2a", 0, 0, 0], ["Ge", "6h", 0.8045, 0.609, 0.25]], "relaxed_in": "r²SCAN", "starting_structure": "a measured one from the Crystallography Open Database"}, "ground_state": {"method": "r²SCAN", "program": "our DFT code", "energy_above_hull_meV_per_atom": 46, "magnetic_order_without_4f_moments": "antiferromagnetic"}, "notes_on_the_results": {"notes": ["With 2% less and more volume (steps of 0.02 in ln V), and the shape and atoms relaxed, in the same magnetic order, the pressure changes by +1.68 and −1.51 GPa, which is a bulk modulus of 79.8 GPa. Each 1% of volume changes a by 0.26% and c by 0.48%.", "The integral of the spin density's size, which is 0.72 μB per atom, changes by −2.85% when squeezed and by +2.81% when stretched, so d ln m/d ln V is 1.41."]}, "run_times": {"this_property": ["Our DFT code, r²SCAN relaxation in a fixed cell, 5 runs (20 atoms, 320 k-points, spin-polarised): from 72 s (2 steps) to 1.9 min (3 steps) on 16 vCPUs (AMD EPYC), summing to 7.0 min."]}}